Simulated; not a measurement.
{"subject": "Diffusion of one Rh adatom at a B step (with a triangular microfacet), with Mn in every second site of its edge, of Rh(111)", "series": ["Rh adatoms at a B step (with a triangular microfacet) of Rh(111), with a solute in its edge, in which the solute changes"], "substrate": "The cell has Mn₂Rh₉₄ and one adatom, in 10.69 × 12.54 Å at 90°, and is 24.7 Å high. It was cut from the fcc crystal (a = 3.780 Å in PBEsol), with close-packed rows along x, and its lowest 48 atoms are held. The slab is the vicinal (3 3 2) face, whose straight steps have no kinks and lie only five or six rows apart. The added element's arrangement is a chosen model, and wasn't compared with others, such as mixed, clustered or misfitted ones. In PBEsol the slab's moments of over 0.3 μB are all parallel. The clean slab was relaxed in each semilocal method, also from one random shake, which found nothing lower by over 0.02 eV. No other reconstruction was tried, whatever the real face does.", "method": {"PBEsol": "Plane-wave PAW in the DFT code, with a cutoff of 420 eV (the middle of a smooth one), 3 × 3 k-points centred on Γ, Gaussian smearing of 0.15 eV extrapolated to zero, and a dipole correction. Spin is collinear, with a free moment. Each site and saddle is converged to 0.03 eV/Å on DFT's own forces, and each saddle's DFT curvature along its path is negative or nearly zero, unless a doubt says otherwise. Forces had an SCF tolerance of 1e-6 eV an atom, which is looser than the default. Each energy had the default, and the program's search for lower electronic states. In a magnetic slab that search keeps the order of the slab's moments.", "r²SCAN+rVV10": "Converged in the same way at its own lattice constant (+0.2%), with a cutoff of 510 eV. PBEsol's points didn't give its barriers, so it had a search of its own, from those paths.", "RPBE": "Converged in the same way at its own lattice constant (+1.9%), with a cutoff of 420 eV. PBEsol's points didn't give its barriers, so it had a search of its own, from those paths.", "search": "The learned potential PET-OMat-S v1.0.0, corrected to this case's 62 PBEsol points, proposed the structures. From 26 unlike places it found 7 sites and traced 8 paths between sites, and 6 exchanges with one surface atom, of which DFT followed the lowest if it came within about 0.6 eV of the hops. Every energy here is DFT's, but which sites a saddle joins, and the stability of each point in other directions, rest on that corrected potential.", "left_out": "The energies have no zero-point or thermal part, and no spin–orbit coupling. The cell is neutral, and the surface has no defects but those named."}, "known_errors": ["Against 5 measured barriers along steps, r²SCAN+rVV10's median error is 35% (0.27 eV), and against 10 measured Ehrlich–Schwoebel barriers it is 0.15 eV (120% of their mean size), with 0.68 eV the worst. PBEsol's are 39% and 136%, and RPBE's 30% and 98%. Always guessing the median measured value would err by 18% and 0.05 eV (44%), so both miss our marks. It was noticed afterwards that one measured descent probably counts from a trap at the step's brink. Counted so, r²SCAN+rVV10's median error falls to 0.10 eV (85%), which still misses. Real steps have kinks, at which descent can be easier. On flat faces, mostly of metals, r²SCAN+rVV10's barriers have a median error of 26% against 87 measurements, which misses our mark of 20%.", "Against 26 measured adsorption energies of metal atoms, nearly all on metals, r²SCAN+rVV10's median error is 26% (0.53 eV; always guessing the measured median gives 15%), and it binds too strongly in 21. That misses our mark of 10%.", "A harder search from other starts, begun on another potential, was made for 7 random cases of this sort (1 slower one had not ended, and may do worse). It changed none of 27 barriers by over 0.03 eV, and 1 more had a value in only one of the searches. Rearranged structures are only met by chance, and it met one over 0.1 eV below the usual search's lowest in none of those cases.", "In 4 random cases at steps, one more layer with a finer k-mesh and more vacuum changed barriers by a mean of 0.02 eV (4% of their mean size) and at most 0.05 eV, and adsorption energies by a mean of 0.01 eV (1% or less of their mean size) and at most 0.01 eV. It changed one case's Ehrlich–Schwoebel barriers by more, from +0.09 to -0.06 eV by a hop, and from -0.07 to -0.16 by exchange. Wider terraces weren't tried. "], "meanings": "An adsorption energy is from the clean slab and the free atom, and is negative where the atom binds. The terrace's hop runs along the step, between the first and second rows behind the edge's own. A barrier for descending counts from the lowest site at the brink, or from the terrace's if the brink has none. An Ehrlich–Schwoebel barrier is the descent's saddle less that of the terrace's hop. In an exchange the adatom takes the place of an atom of the edge, and pushes it out to the step's foot. Exchange on the terrace and along the foot isn't covered, though on some (100) faces it is the terrace's easier move.", "doubts": ["Some of these results are doubtful; see the notes after them."], "energies_eV": {"barrier for hopping on the terrace": {"PBEsol": 0.194, "RPBE": 0.189}, "barrier for hopping along the step's foot": {"PBEsol": 0.518, "r²SCAN+rVV10": 0.611, "RPBE": 0.479}, "barrier for descending by a hop": {"PBEsol": 0.739, "r²SCAN+rVV10": 1.01, "RPBE": 0.787}, "Ehrlich–Schwoebel barrier, by a hop": {"PBEsol": 0.332, "r²SCAN+rVV10": 0.761, "RPBE": 0.447}, "barrier for descending by exchange": {"PBEsol": 0.048, "r²SCAN+rVV10": 0.04, "RPBE": 0.064}, "Ehrlich–Schwoebel barrier, by exchange": {"PBEsol": -0.36, "RPBE": -0.276}, "energy at the step's foot, from the terrace": {"PBEsol": -0.997, "r²SCAN+rVV10": -0.862, "RPBE": -0.755}, "adsorption energy at the step's foot": {"PBEsol": -5.958, "r²SCAN+rVV10": -5.062, "RPBE": -4.422}}, "agreement_between_methods": ["The barrier for hopping along the step's foot spans 0.132 eV among these 3 methods, or 25% of their mean size.", "The adsorption energy at the step's foot spans 1.536 eV among these 3 methods, or 30% of their mean size.", "Of descent by a hop and descent by exchange, descent by exchange is lower in PBEsol, r²SCAN+rVV10 and RPBE.", "They agree on the sign of each energy that more than one of them gives."], "rates_per_second": {"about": "At 25, 100, 250 and 400 °C, for crossing one copy of that saddle from the site that its barrier counts from, by transition-state theory with no tunnelling or recrossing. Every method takes PBEsol's prefactors, which treat the adatom alone, on a held slab, as a quantum harmonic oscillator. The prefactors haven't been checked against measurements, and an error of 0.1 eV in a barrier changes a rate 49-fold at 25 °C and 5.6-fold at 400 °C.", "hopping on the terrace": {"prefactor": "2.2e12, 2.2e12, 2.2e12, 2.2e12 (from vibrations of 2.7, 2.9 and 5.8 THz at the site, and 3.5 and 5.9 THz across the saddle)", "PBEsol": "1.2e9, 5.4e9, 3.0e10, 7.9e10", "r²SCAN+rVV10": "6.6e8, 3.4e9, 2.2e10, 6.1e10", "RPBE": "1.4e9, 6.3e9, 3.4e10, 8.6e10", "fastest_over_slowest": "2.2, 1.9, 1.6, 1.4"}, "hopping along the step's foot": {"prefactor": "1.4e12, 1.4e12, 1.4e12, 1.4e12 (from vibrations of 1.9, 3.4 and 5.5 THz at the site, and 4.9 and 5.2 THz across the saddle)", "PBEsol": "2.5e3, 1.4e5, 1.4e7, 1.9e8", "r²SCAN+rVV10": "6.6e1, 7.9e3, 1.8e6, 3.8e7", "RPBE": "1.1e4, 4.8e5, 3.4e7, 3.7e8", "fastest_over_slowest": "1.7e2, 61, 19, 9.7"}, "descending by a hop": {"prefactor": "2.1e12, 2.1e12, 2.1e12, 2.1e12 (from vibrations of 2.7, 3.1 and 5.6 THz at the site, and 3.8 and 5.8 THz across the saddle)", "PBEsol": "6.9e-1, 2.2e2, 1.6e5, 6.3e6", "r²SCAN+rVV10": "1.8e-5, 4.9e-2, 4.0e2, 5.9e4", "RPBE": "1.1e-1, 5.0e1, 5.6e4, 2.8e6", "fastest_over_slowest": "3.8e4, 4.6e3, 4.1e2, 1.1e2"}, "descending by exchange": {"prefactor": "2.2e12, 2.2e12, 2.2e12, 2.2e12 (assumed to be that for hopping on the terrace, so these rates may be tenfold off or more)", "note": "The barrier is under 3 kT from 25 °C in PBEsol, r²SCAN+rVV10 and RPBE. The motion is then no longer by separate hops, and the rate is only a scale.", "PBEsol": "3.5e11, 5.0e11, 7.7e11, 9.8e11", "r²SCAN+rVV10": "4.7e11, 6.5e11, 9.2e11, 1.1e12", "RPBE": "1.9e11, 3.1e11, 5.4e11, 7.4e11", "fastest_over_slowest": "2.5, 2.1, 1.7, 1.5"}}, "sites_and_saddles_in_PBEsol": {"terrace site": {"nearest_neighbours_A": "1 Rh at 2.43, 1 Rh at 2.44, 1 Rh at 2.45", "distance_beyond_the_edge's_row_A": -3.78, "height_over_the_edge's_row_A": 1.92, "most_displaced_atom_of_the_slab": "Rh, by 0.10 Å", "adatom's_Bader_charge_e": 0.0, "adatom's_Hirshfeld_moment_muB_along_the_top_layer's": -0.27, "change_in_the_work_function_eV": -0.3, "atoms_around_the_adatom_A": "Rh 0.00 0.00 0.00; Rh -1.41 -0.45 -1.94; Rh 1.42 -0.47 -1.93; Rh 0.01 1.92 -1.52; Rh 0.01 -2.70 -2.34; Rh -2.68 1.84 -1.56; Rh 2.68 1.84 -1.56; Rh 0.01 0.71 -3.94"}, "saddle on the terrace": {"energy_over_the_terrace_site_eV": 0.194, "nearest_neighbours_A": "1 Rh at 2.38, 1 Rh at 2.40", "distance_beyond_the_edge's_row_A": -3.35, "height_over_the_edge's_row_A": 1.95, "most_displaced_atom_of_the_slab": "Rh, by 0.14 Å", "adatom's_Bader_charge_e": 0.0, "adatom's_Hirshfeld_moment_muB_along_the_top_layer's": 0.38, "change_in_the_work_function_eV": -0.28, "adatom's_rough_share_of_the_motion_along_the_path": 0.95, "atoms_around_the_adatom_A": "Rh 0.00 0.00 0.00; Rh 0.71 -0.92 -2.08; Rh -0.75 1.55 -1.67; Rh 1.92 1.39 -1.62; Rh -2.00 -0.80 -2.00; Rh 0.66 3.67 -1.33; Rh 3.34 -0.82 -2.06; Rh -0.70 -3.12 -2.46; Rh -3.39 1.43 -1.68; Rh -0.70 0.29 -4.06"}, "site at the brink": {"energy_over_the_terrace_site_eV": -0.213, "nearest_neighbours_A": "1 Mn at 2.30, 2 Rh at 2.46", "distance_beyond_the_edge's_row_A": -1.11, "height_over_the_edge's_row_A": 1.73, "most_displaced_atom_of_the_slab": "Mn, by 0.28 Å", "adatom's_Bader_charge_e": -0.18, "adatom's_Hirshfeld_moment_muB_along_the_top_layer's": 0.3, "change_in_the_work_function_eV": -0.21, "atoms_around_the_adatom_A": "Rh 0.00 0.00 0.00; Mn 0.00 1.70 -1.54; Rh -1.40 -0.87 -1.83; Rh 1.41 -0.86 -1.83; Rh -2.60 1.41 -1.48; Rh 2.60 1.41 -1.48; Rh 0.00 -3.08 -2.23; Rh 0.00 0.35 -3.78"}, "saddle of the descent by a hop": {"energy_over_the_terrace_site_eV": 0.526, "nearest_neighbours_A": "1 Mn at 2.11, 1 Rh at 2.39", "distance_beyond_the_edge's_row_A": 0.82, "height_over_the_edge's_row_A": 1.29, "most_displaced_atom_of_the_slab": "Mn, by 0.29 Å", "adatom's_Bader_charge_e": -0.13, "adatom's_Hirshfeld_moment_muB_along_the_top_layer's": 0.06, "change_in_the_work_function_eV": -0.17, "adatom's_rough_share_of_the_motion_along_the_path": 0.91, "atoms_around_the_adatom_A": "Rh 0.00 0.00 0.00; Mn 1.28 -0.64 -1.55; Rh -1.84 -0.58 -1.41; Rh -0.28 -2.72 -1.72; Rh -0.29 0.66 -3.19; Rh 3.71 -0.59 -1.42; Rh 2.38 -2.81 -1.75; Rh 2.37 0.69 -3.25; Rh 1.03 -1.63 -3.73"}, "saddle of the descent by exchange": {"energy_over_the_terrace_site_eV": -0.165, "nearest_neighbours_A": "1 Mn at 2.28, 2 Rh at 2.47", "distance_beyond_the_edge's_row_A": -0.85, "height_over_the_edge's_row_A": 1.52, "most_displaced_atom_of_the_slab": "Mn, by 0.75 Å", "adatom's_Bader_charge_e": -0.2, "adatom's_Hirshfeld_moment_muB_along_the_top_layer's": -0.17, "change_in_the_work_function_eV": -0.16, "adatom's_rough_share_of_the_motion_along_the_path": 0.32, "atoms_around_the_adatom_A": "Rh 0.00 0.00 0.00; Mn 0.00 1.87 -1.31; Rh -1.39 -1.16 -1.69; Rh 1.39 -1.16 -1.69; Rh -2.53 1.11 -1.32; Rh 2.54 1.11 -1.32; Rh 0.00 0.06 -3.63; Rh 0.00 -3.38 -2.08"}, "site at the step's foot": {"energy_over_the_terrace_site_eV": -0.997, "nearest_neighbours_A": "1 Rh at 2.52, 1 Rh at 2.55, 1 Rh at 2.57, 1 Mn at 2.61, 1 Rh at 2.63", "distance_beyond_the_edge's_row_A": 2.29, "height_over_the_edge's_row_A": -0.03, "most_displaced_atom_of_the_slab": "Rh, by 0.09 Å", "adatom's_Bader_charge_e": -0.13, "adatom's_Hirshfeld_moment_muB_along_the_top_layer's": 0.09, "change_in_the_work_function_eV": -0.05, "atoms_around_the_adatom_A": "Rh 0.00 0.00 0.00; Rh 0.08 -1.03 -2.30; Rh -1.23 -2.21 -0.36; Rh -1.28 1.25 -1.85; Mn 1.42 -2.16 -0.34; Rh 1.42 1.24 -1.84; Rh -2.62 -1.01 -2.23; Rh 2.76 -1.01 -2.23; Rh 0.07 3.53 -1.48"}, "saddle along the step's foot": {"energy_over_the_terrace_site_eV": -0.479, "nearest_neighbours_A": "1 Rh at 2.38, 1 Rh at 2.39, 2 Rh at 2.72", "distance_beyond_the_edge's_row_A": 2.25, "height_over_the_edge's_row_A": -0.03, "most_displaced_atom_of_the_slab": "Rh, by 0.15 Å", "adatom's_Bader_charge_e": -0.03, "adatom's_Hirshfeld_moment_muB_along_the_top_layer's": 0.0, "change_in_the_work_function_eV": -0.08, "adatom's_rough_share_of_the_motion_along_the_path": 0.96, "atoms_around_the_adatom_A": "Rh 0.00 0.00 0.00; Rh 0.00 -2.36 -0.31; Rh 0.00 1.40 -1.94; Rh -1.33 -0.96 -2.17; Rh 1.33 -0.96 -2.17; Mn -2.67 -2.18 -0.32; Mn 2.67 -2.18 -0.32; Rh -2.67 1.31 -1.86; Rh 2.67 1.31 -1.86; Rh -1.35 3.59 -1.48; Rh 1.35 3.59 -1.48"}}, "clean_surface": {"work_function_eV": {"PBEsol": 4.95, "r²SCAN+rVV10": 4.86, "RPBE": 4.63}, "largest_Hirshfeld_moment_of_an_atom_muB": {"PBEsol": 3.73, "r²SCAN+rVV10": 4.27, "RPBE": 4.03}}, "free_atom": {"moment_muB": {"PBEsol": 3.0, "r²SCAN+rVV10": 3.0, "RPBE": 3.0}}, "notes_on_the_results": {"doubts": ["The search in RPBE ended with a site or path that DFT hadn't converged and that might change a barrier.", "The search met a structure in which the atom has gone beneath the surface, or displaced or reacted with its atoms, and which is 0.38 eV lower in r²SCAN+rVV10. So any barriers are those of a metastable adatom, and the barrier to that structure, which wasn't calculated, may be lower."]}, "run_times": ["r²SCAN+rVV10 relaxation of a bulk metal in the DFT code (1 atoms): 9 s on 8 vCPUs (AMD EPYC).", "r²SCAN+rVV10 relaxation of a clean slab (96 atoms): 1,914 s on 16 vCPUs (AMD EPYC).", "PBEsol relaxation of a bulk metal in the DFT code (1 atoms): 8 s on 8 vCPUs (AMD EPYC).", "PBEsol relaxation of a clean slab, 2 runs (96 atoms): 200 to 791 s each on 16 vCPUs (AMD EPYC, Intel Xeon).", "search for sites and paths on the learned potential PET-OMat-S v1.0.0 (97 atoms): 380 s on 8 vCPUs (Intel Xeon).", "PBEsol single points that steer the search in the DFT code, 12 runs (97 atoms): 203 to 1,415 s each on 16 vCPUs (AMD EPYC, Intel Xeon).", "search for sites and paths on the learned potential PET-OMat-S v1.0.0, corrected to the DFT points so far, 21 runs (97 atoms): 236 to 1,232 s each on 8 vCPUs (AMD EPYC, Intel Xeon).", "PBEsol points that settle a minimum, and its search for lower states, in the DFT code, 4 runs (97 atoms): 667 to 1,197 s each on 16 vCPUs (AMD EPYC, Intel Xeon).", "PBEsol points that settle a saddle, and its search for lower states, in the DFT code, 6 runs (97 atoms): 1,363 to 1,993 s each on 16 vCPUs (AMD EPYC, Intel Xeon).", "PBEsol single point of a clean slab, with the search for lower states, in the DFT code (96 atoms): 1,610 s on 16 vCPUs (Intel Xeon).", "PBEsol states of a free atom in the DFT code (1 atoms): 15 s on 8 vCPUs (AMD EPYC).", "PBEsol single points for the adatom's vibrations in the DFT code, 6 runs (97 atoms): 477 to 1,240 s each on 16 vCPUs (AMD EPYC, Intel Xeon).", "r²SCAN+rVV10 single point of a clean slab, with the search for lower states, in the DFT code (96 atoms): 1,498 s on 16 vCPUs (AMD EPYC).", "r²SCAN+rVV10 states of a free atom in the DFT code (1 atoms): 51 s on 8 vCPUs (AMD EPYC).", "r²SCAN+rVV10 points that settle a minimum, and its search for lower states, in the DFT code, 3 runs (97 atoms): 609 to 2,316 s each on 32 vCPUs (AMD EPYC, Intel Xeon).", "r²SCAN+rVV10 points that settle a saddle, and its search for lower states, in the DFT code, 6 runs (97 atoms): 931 to 5,274 s each on 32 vCPUs (AMD EPYC, Intel Xeon).", "r²SCAN+rVV10 single points that steer the search in the DFT code, 7 runs (97 atoms): 1,166 to 2,485 s each on 16 vCPUs (AMD EPYC, Intel Xeon).", "r²SCAN+rVV10 points that settle a saddle, and its search for lower states, in the DFT code, 6 runs (97 atoms): 245 to 372 s each on one H100.", "r²SCAN+rVV10 points that settle a minimum, and its search for lower states, in the DFT code (97 atoms): 3,769 s on 16 vCPUs (AMD EPYC 9755).", "r²SCAN+rVV10 points that settle a minimum, and its search for lower states, in the DFT code, 2 runs (97 atoms): 70 to 110 s each on one H100.", "r²SCAN+rVV10 single points that steer the search in the DFT code (97 atoms): 52 s on one H100.", "RPBE relaxation of a bulk metal in the DFT code (1 atoms): 8 s on 8 vCPUs (AMD EPYC).", "RPBE relaxation of a clean slab, 2 runs (96 atoms): 247 to 663 s each on 16 vCPUs (AMD EPYC, Intel Xeon).", "RPBE single point of a clean slab, with the search for lower states, in the DFT code (96 atoms): 1,145 s on 16 vCPUs (Intel Xeon).", "RPBE states of a free atom in the DFT code (1 atoms): 13 s on 8 vCPUs (AMD EPYC).", "RPBE points that settle a minimum, and its search for lower states, in the DFT code, 6 runs (97 atoms): 683 to 5,602 s each on 16 vCPUs (AMD EPYC, Intel Xeon).", "RPBE points that settle a saddle, and its search for lower states, in the DFT code, 14 runs (97 atoms): 858 to 9,397 s each on 16 vCPUs (AMD EPYC, AMD EPYC 9755, Intel Xeon).", "RPBE single points that steer the search in the DFT code, 8 runs (97 atoms): 440 to 2,000 s each on 16 vCPUs (AMD EPYC, Intel Xeon, Intel Xeon Platinum 8488C).", "search for sites and paths on the learned potential PET-OMat-S v1.0.0, corrected to the DFT points so far, 2 runs (97 atoms): 492 to 570 s each on 16 vCPUs (AMD EPYC).", "RPBE points that settle a saddle, and its search for lower states, in the DFT code, 3 runs (97 atoms): 64 to 314 s each on one H100."]}